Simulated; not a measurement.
{"formula": "Mn2Sc2O7", "space_group": "Fd-3m", "property": "band gap and magnetic moments under pressure", "method": {"name": "r²SCAN+U (U = 1.7 eV on Mn), from cells of slightly less and more volume with the shape and atoms relaxed, at 0 K", "program": "dft", "known_error": "In our tests of r²SCAN on nine mostly stiff crystals without moments, the gap's dE/d ln V was on average 1.0 eV from the measured one and its dE/dP 7 meV per GPa, though a soft crystal's error per GPa can be many times that, and those tests say nothing of a magnet's slopes."}, "notes": ["The remaining notes are on the crystal's structure and ground state.", "In our tests on oxides, the gap in r²SCAN with a U missed measured ones by 0.5 eV on average, and was about as often too wide as too narrow.", "r²SCAN+U can choose the wrong magnetic order, or give one to a crystal that really has none."], "values": {"gap_slope_with_pressure_meV_per_GPa": 22.5, "gap_slope_with_log_volume_eV": -5.07, "least_direct_gap_slope_with_log_volume_eV": -5.5, "log_moment_slope_with_log_volume": 0.49, "hydrostatic_bulk_modulus_GPa": 226}, "structure": {"origin_choice": 2, "cell": {"a": 9.59}, "sites": [["Mn", "16c", 0, 0, 0], ["Sc", "16d", 0.5, 0.5, 0.5], ["O", "8b", 0.375, 0.375, 0.375], ["O", "48f", 0.3351, 0.125, 0.125]], "relaxed_in": "r²SCAN+U (U = 1.7 eV on Mn)", "starting_structure": "a calculated one from the Materials Project"}, "ground_state": {"method": "r²SCAN+U", "program": "dft", "energy_above_hull_meV_per_atom": 0, "band_gap_eV": 1.87, "magnetic_order": "ferromagnetic"}, "notes_on_the_results": {"notes": ["With 2% less and more volume (steps of 0.02 in ln V), and the shape and atoms relaxed, in the same magnetic order, the pressure changes by +4.71 and −4.31 GPa, which is a bulk modulus of 226 GPa.", "The r²SCAN+U gap changes by +102 meV when squeezed and by −100 meV when stretched, so dE/d ln V is −5.07 eV and dE/dP is 22.5 meV per GPa.", "The least direct gap changes by +110 meV when squeezed and by −109 meV when stretched, so its dE/d ln V is −5.50 eV and its dE/dP is 24.4 meV per GPa.", "The integral of the spin density's size, which is 0.61 μB per atom, changes by −0.94% when squeezed and by +1.02% when stretched, so d ln m/d ln V is 0.49. The net moment doesn't change."]}, "run_times": {"this_property": ["r²SCAN+U relaxation in a fixed cell, 3 runs (22 atoms, 6×6×6 k-mesh, spin-polarised): from 7 s (1 step) to 16 s (3 steps) on 16 vCPUs (AMD EPYC), summing to 35 s.", "r²SCAN+U single point with band energies, 3 runs (22 atoms, 6×6×6 k-mesh, bands at 22 k-points, spin-polarised): 9 to 11 s each on 16 vCPUs (AMD EPYC), summing to 30 s.", "Together these used 17 vCPU-minutes."]}}